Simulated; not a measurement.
{"formula": "K2TaCl6", "space_group": "I4/mmm", "property": "relaxed structure and formation energy", "method": {"name": "r²SCAN+rVV10", "program": "dft"}, "notes": ["A learned potential took the relaxation's first steps, and DFT finished it. No distortion of lower symmetry was looked for, except any that an order of spins or orbitals brings, so the crystal may be unstable against one.", "The values with spin–orbit coupling rest on a further run, with no atom moved and the spins started along c. All the others leave it out.", "The hull is built from a list of measured and predicted phases of these elements, in the same method. Most of those were relaxed by a learned potential and then loosely by DFT, which in a few left the potential's cell as it was.", "In our tests the cohesive energies of 22 transition metals missed by 0.4 eV per atom on average, and a compound carries its elements' errors in proportion.", "A label such as Cl1 counts that element's sites, in the structure's order.", "The formation energy is relative to bcc K, bcc Ta and Cl₂ molecules.", "Its gap is called direct or indirect in the zone of the magnetic cell, which is twice as large as the crystal's primitive cell and folds its bands.", "Without a U, the gap in r²SCAN+rVV10 of a compound with moments on an open d shell can be several times too narrow.", "The magnetic orders were compared without spin–orbit coupling, which is strong on Ta, and can change which is lowest.", "r²SCAN+rVV10 can choose the wrong magnetic order, or give one to a crystal that really has none."], "structure": {"cell": {"a": 7.154, "c": 9.231}, "sites": [["K", "4d", 0, 0.5, 0.25], ["Ta", "2a", 0, 0, 0], ["Cl", "4e", 0, 0, 0.2558], ["Cl", "8h", 0.2402, 0.2402, 0]], "relaxed_in": "r²SCAN+rVV10", "before_relaxation": {"source": "a guess, made by putting other elements into a known structure and scaling its cell", "space_group": "I4/mmm", "cell": {"a": 7.084, "c": 9.658}, "sites": [["K", "4d", 0, 0.5, 0.25], ["Ta", "2a", 0, 0, 0], ["Cl", "4e", 0, 0, 0.2439], ["Cl", "8h", 0.2382, 0.2382, 0]]}}, "values": {"formation_energy_eV_per_atom": -1.952, "energy_above_hull_meV_per_atom": 7, "cohesive_energy_eV_per_atom": 3.96, "band_gap_eV": 0.4, "gap_is_direct": true, "least_direct_gap_eV": 0.4, "density_g_per_cm3": 3.32, "volume_Å3_per_atom": 26.25, "magnetic_order": "antiferromagnetic", "kind_of_order_is_decided_in_this_method": true, "net_moment_μB_per_formula_unit": 0.0, "formation_energy_with_spin_orbit_eV_per_atom": -1.952, "band_gap_with_spin_orbit_eV": 0.36, "dimensions_of_bonding": 3, "is_polar": false, "nearest_neighbours_Å": {"Ta–Cl": 2.36, "K–Cl": 3.43}, "neighbours": {"K": "12 Cl (8 at 3.43 and 4 at 3.58 Å) [KCl₁₂ cuboctahedron]", "Ta": "6 Cl (2 at 2.36 and 4 at 2.43 Å) [TaCl₆ octahedron]", "Cl1": "1 Ta at 2.36 Å and 4 K at 3.58 Å", "Cl2": "1 Ta at 2.43 Å and 4 K at 3.43 Å"}, "lowest_mixture_of_other_formulas": [{"formula": "KTaCl6", "space_group": "C2/c", "share_of_atoms": 0.556, "formation_energy_eV_per_atom": -1.865, "structure_is_from": "the Materials Project"}, {"formula": "KCl", "space_group": "Fm-3m", "share_of_atoms": 0.25, "formation_energy_eV_per_atom": -2.288, "structure_is_from": "the Materials Project"}, {"formula": "K2Ta3Cl9", "space_group": "C2/m", "share_of_atoms": 0.194, "formation_energy_eV_per_atom": -1.806, "structure_is_from": "the Materials Project"}], "energy_above_that_mixture_meV_per_atom": 7}, "measured": ["Measured at an unlisted temperature, in space group Fm-3m: a = 9.993 Å (Jongen and Meyer, Acta Crystallographica E, 2004; COD 2203977). The relaxed volume is 5.3% smaller. The relaxed crystal is less symmetric than the measured one: its cell's shape differs by strains of up to 6.1%, and its atoms are displaced by up to 0.16 Å.", "The measured enthalpy of formation is −1.939 eV per atom, at 298 K, from a table of recommended values, for the crystal whose published structure has space group Fm-3m (assessed by Wagman et al., NBS Technical Note 270-8, 1981).", "A measured enthalpy of formation is usually for about 298 K, and from the elements in their standard states. It includes zero-point motion and the heat that the compound and its elements take up from 0 K, which a calculated formation energy leaves out.", "Measured on K2TaCl6 (phase not stated): density 3.017 g/cm³.", "Measured on K2TaCl6 (phase not stated): formation enthalpy -1648 kJ/mol (single crystal, 298 K).", "Measured on K2TaCl6 (Fm-3m): volume 27.72 Å³/atom (293 K, diffraction)."], "notes_on_the_results": {"notes": ["Another structure of this formula, one built by analogy with a form of K₂NbCl₆, in space group P4/mnc, lies 5 meV per atom below the crystal. That structure has a formation energy of −1.957 eV per atom and 26.2 Å³ per atom, and is listed with 18 atoms in its primitive cell. On its own mesh of k-points, that structure's gap is 0.4 eV in r²SCAN+rVV10 (a full calculation may find another magnetic order, and a gap that differs by about 1 eV)."], "on_the_method": {"known_error": "On compounds with a large volume per atom in our tests, it missed measured formation enthalpies by 0.06 eV per atom and volumes by 1.7% on average. Its competing phases and elements may have used any of our builds. Put on one zero, their energies agreed within 0.13 meV per atom in nine of ten, but about one magnetic run in fifty ended in another state."}}, "run_times": {"relaxation_and_ground_state": ["The learned potential PET-MAD, first guess at the structure, which DFT may not use (9 atoms): 9 s on 4 vCPUs (Intel Xeon).", "r²SCAN+rVV10 single point, 8 runs: from 5 s (9 atoms, 72 k-points, light settings) to 25 s (9 atoms, 192 k-points, spin-polarised) on 4 vCPUs (Intel Xeon), summing to 2.1 min.", "r²SCAN+rVV10 single point, 3 runs (18 atoms, spin-polarised): from 6 s (96 k-points) to 12 s (64 k-points, light settings) on 16 vCPUs, summing to 27 s.", "r²SCAN+rVV10 relaxation (9 atoms, 192 k-points, spin-polarised, 6 steps): 14 s on 16 vCPUs (Intel Xeon).", "r²SCAN+rVV10 single point with band energies, 3 runs (18 atoms, spin-polarised): from 8 s (96 k-points, bands at 12 k-points) to 63 s (96 k-points, bands at 55 k-points) on 16 vCPUs, summing to 88 s.", "r²SCAN+rVV10+SOC single point with band energies (18 atoms, 32 k-points, bands at 10 k-points): 36 s on 16 vCPUs (Intel Xeon).", "Together these used 53 vCPU-minutes."]}}